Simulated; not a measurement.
{"formula": "InRhSbO6", "space_group": "P-31c", "property": "electric field gradients and quadrupole couplings", "method": {"name": "r²SCAN", "program": "dft", "known_error": "In our tests on 74 crystals, none a known magnet or with a U, 83 quadrupole couplings lay typically 10% from the measured ones, but small ones can be far off, and in four salts with nearly degenerate d orbitals Fe's Mössbauer splittings were mostly 1.6 to 3 times too large."}, "notes": ["The gradients are for atoms at rest. Vzz is the tensor's principal value of largest size. A coupling is the size of eQVzz/h, for the isotope's tabulated quadrupole moment Q (Stone, IAEA, INDC(NDS)-0833, 2021).", "Spin–orbit coupling is left out, which can move the gradients at and beside In and Sb. In our tests it moved some heavy elements' by next to nothing, and Bi's in Bi₂Se₃ by over half.", "The gradients are those of the magnetic state, whose order, uneven filling of the orbitals or slight distortion can give a site a gradient or an asymmetry that the structure's symmetry forbids. Where it makes a site's atoms differ, the largest is given. An NQR line leaves out the hyperfine field of that order, which would split it.", "The remaining notes are on the crystal's structure and ground state.", "Without a U, r²SCAN can turn an insulating oxide or halide with moments into a metal.", "The magnetic orders were compared without spin–orbit coupling, which is strong on Rh, and can change which is lowest.", "r²SCAN can give a metal moments that are too large, or that the real one lacks, and can choose the wrong order."], "caution": "Some of these results are doubtful; see the notes after them.", "values": {"sites": {"In": {"Vzz_1e21_V_per_m2": -0.91, "asymmetry": 0.0, "isotope": "115In", "quadrupole_coupling_size_MHz": 16.9, "highest_NQR_line_MHz": 2.82}, "Rh": {"Vzz_1e21_V_per_m2": 9.64, "asymmetry": 0.0}, "Sb": {"Vzz_1e21_V_per_m2": 5.8, "asymmetry": 0.0, "Vzz_axis": "along c", "isotope": "121Sb", "quadrupole_coupling_size_MHz": 76.2, "highest_NQR_line_MHz": 22.9}, "O": {"Vzz_1e21_V_per_m2": -10.6, "asymmetry": 0.07, "isotope": "17O", "quadrupole_coupling_size_MHz": 6.55, "highest_NQR_line_MHz": 1.96}}}, "structure": {"cell": {"a": 5.184, "c": 9.091}, "sites": [["In", "2b", 0, 0, 0], ["Rh", "2c", "1/3", "2/3", 0.25], ["Sb", "2d", "2/3", "1/3", 0.25], ["O", "12i", 0.0007, 0.352, 0.1333]], "relaxed_in": "r²SCAN", "starting_structure": "a calculated one from the Alexandria database"}, "ground_state": {"method": "r²SCAN", "program": "dft", "energy_above_hull_meV_per_atom": 79, "magnetic_order": "ferromagnetic"}, "notes_on_the_results": {"notes": ["By Löwdin's projections, Sb's p orbital along the axis of Vzz holds 0.56 electrons, and the two across it 0.59 each on average. These counts move charge from anions to cations, so they compare only between sites with like neighbours, and to about 0.03 electron. In our tests an imbalance of under 0.2 electron followed the gradient poorly.", "At In, Rh and O, a coarser mesh of k-points may change the gradient by up to a quarter, or by 0.04 × 10²¹ V/m² where it is small.", "The remaining notes are on the crystal's structure and ground state.", "The Rh ions lie on a symmetry axis and, by a rough count from the net moment, may have their d level partly filled. Uniform strains that split it led to no clearly lower state, but no run started from a Jahn–Teller distortion that alternates from ion to ion. So r²SCAN could have missed a gap that needs such a distortion, or an order of the orbitals or charges."]}, "run_times": {"this_property": ["r²SCAN single point with electric field gradients, 2 runs (18 atoms, spin-polarised): 28 s (600 k-points) and 45 s (1,008 k-points) on 16 vCPUs (AMD EPYC).", "r²SCAN single point (18 atoms, 600 k-points, spin-polarised): 39 s on 16 vCPUs (AMD EPYC).", "Together these used 30 vCPU-minutes."]}}